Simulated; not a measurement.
{"formula": "SrBi3CuS6", "space_group": "Pmc2_1", "property": "refractive index and optical absorption", "method": {"name": "r²SCAN with spin–orbit coupling, by independent particles, with the shift that would give HSE06's gap without the coupling, and without excitons, local fields or phonons", "program": "dft", "known_error": "In our tests it missed 15 measured gaps of compounds of Tl, Pb or Bi by 0.4 eV on average, mostly too low, and eight refractive indices were 4% too high."}, "notes": ["Each transition is smeared by 0.1 eV, which limits how well an onset is placed.", "The remaining notes are on the crystal's structure and ground state.", "The ground state's two gaps alone don't show whether spin–orbit coupling has inverted the bands.", "r²SCAN puts Cu's and Ag's filled d levels too high, so such a compound's gap is typically 0.6 to 1.1 eV too narrow, and can close.", "With spin–orbit coupling a gap in r²SCAN is usually too narrow, unless the bands are inverted, so it needn't be nearer the real one than the gap without."], "caution": "Some of these results are doubtful; see the notes after them.", "values": {"refractive_index_at_long_wavelengths": 3.31, "electronic_permittivity": 11.0, "refractive_index_at_589_nm": 3.8, "refractive_index_at_589_nm_by_polarisation": {"along a": 3.98, "along b": 4.04, "along c": 3.34}, "birefringence_at_long_wavelengths": 0.374, "birefringence_at_589_nm": 0.697, "abbe_number": null, "onset_of_direct_absorption_at_1_per_μm_eV": 1.07, "onset_above_band_gap_eV": 0.07, "onset_of_direct_absorption_at_10_per_μm_eV": 2.05, "direct_absorption_at_589_nm_per_μm": 11, "efficiency_of_an_ideal_solar_cell_0.5_μm_thick_by_direct_absorption_percent": 29.7}, "structure": {"cell": {"a": 4.016, "b": 11.135, "c": 11.792}, "sites": [["Sr", "2a", 0, 0.2476, 0], ["Bi", "2a", 0, 0.0758, 0.2981], ["Bi", "2b", 0.5, 0.2147, 0.6665], ["Bi", "2b", 0.5, 0.4356, 0.3346], ["Cu", "2a", 0, 0.4626, 0.5873], ["S", "2a", 0, 0.0534, 0.6059], ["S", "2a", 0, 0.3112, 0.4352], ["S", "2a", 0, 0.3741, 0.7634], ["S", "2b", 0.5, 0.1068, 0.8624], ["S", "2b", 0.5, 0.2014, 0.1964], ["S", "2b", 0.5, 0.4474, 0.031]], "relaxed_in": "r²SCAN", "starting_structure": "a guess, made by putting other elements into another crystal's structure, and relaxing or resizing it with learned potentials"}, "ground_state": {"method": "r²SCAN", "program": "dft", "energy_above_hull_meV_per_atom": 2, "magnetic_order": "none"}, "notes_on_the_results": {"notes": ["Every transition is moved up by 0.64 eV, which without the coupling would make the least direct gap 1.50 eV, as in HSE06. The coupling narrows r²SCAN's least direct gap by 0.49 eV, to 0.37 eV, which the shift makes 1.01 eV. It narrows r²SCAN's band gap by 0.49 eV, and the same change turns the 1.50 eV in HSE06 into 1.01 eV.", "Some polarisation reaches 1 per μm at 1.02 eV, and at 1.20 eV all of them do, a spread of 0.17 eV. By axis, it is first reached at 1.02 eV along a, 1.10 eV along b and 1.20 eV along c.", "Up to 8 eV, the mean ε₂, smoothed by 0.1 eV, has a peak of 13 at 4.0 eV.", "Light of 589 nm lies above the direct gap, so the index there is the real part of a complex one, which we haven't tested and which can change fast with the wavelength. The mean index rises by 0.1748 from 656 to 486 nm, for an Abbe number of 16.0, which doesn't count, since the crystal absorbs at or near those wavelengths.", "Sunlight (AM1.5G) offers 47.9 mA/cm² above the band gap of 1.01 eV, of which a film 500 nm thick on a mirror, with no reflection at its front, absorbs 45.1. With only the radiative loss of a perfect absorber with that gap, a film's efficiency would be 29.7%. That is as uncertain as the absorption near the edge.", "Without the coupling, by the same functional and shift, absorption would reach 1 per μm at 1.59 eV, which is 0.09 eV above its band gap of 1.50 eV; the spread between polarisations would be 0.30 eV; at 589 nm the absorption would be 3.8 per μm and the index 3.62; a film's efficiency would be 27.7%.", "The shift exceeds the unshifted direct gap with the coupling, so the strength of the absorption near the edge is uncertain. The coupling could be strong enough here to have inverted the bands, which this crystal's symmetry wouldn't show. If it has, this isn't an ordinary insulator's spectrum."]}, "run_times": {"this_property": ["r²SCAN single point (22 atoms, 20 k-points): 21 s on 4 vCPUs (AMD EPYC).", "HSE06 single point with band energies (22 atoms, 32 k-points, bands at 4 k-points): 68 s on 32 vCPUs (AMD EPYC).", "r²SCAN+SOC single point with band energies (22 atoms, 32 k-points, with a search for the band edges over many further k-points): 82 s on 16 vCPUs (AMD EPYC).", "r²SCAN+SOC ground state and band symmetries (22 atoms, 96 k-points): 8.4 min on 16 vCPUs (AMD EPYC).", "r²SCAN+SOC single point with independent-particle optics (22 atoms, 108 k-points, 864-point k-mesh for the optics, 214 empty bands): 80 min on 32 vCPUs (AMD EPYC).", "r²SCAN single point with independent-particle optics, 2 runs (22 atoms, 107 empty bands): 6.8 min (84 k-points, k·p interpolation between the k-points) and 13 min (108 k-points, 864-point k-mesh for the optics) on 16 vCPUs (AMD EPYC).", "Together these used 51 vCPU-hours."]}}